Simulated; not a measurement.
{"formula": "LiNbO3", "space_group": "R3c", "property": "relaxed structure and ground state", "method": {"name": "revPBE+D3", "program": "dft", "in_general": "The crystal is relaxed with density functional theory in a plane-wave PAW code, using revPBE+D3, with spin. That is revPBE, a GGA functional, with the D3(BJ) correction for dispersion forces. DFT starts from a learned potential's guess (PET-MAD or PET-OMat) where that lies near the starting structure, and from the starting structure too where the guess goes far. A few collinear magnetic orders are tried wherever a moment survives, and the relaxation keeps the starting symmetry unless such an order lowers it. All this is at 0 K, for perfectly ordered crystals, without zero-point energy, spin–orbit coupling or a Hubbard U."}, "values": {"volume_Å3_per_atom": 10.5, "density_g_per_cm3": 4.67, "formation_energy_eV_per_atom": -2.515, "band_gap_eV": 3.6, "least_direct_gap_eV": 3.71, "magnetic_order": "none"}, "structure": {"cell": {"a": 5.121, "c": 13.872}, "sites": [["Li", "6a", 0, 0, 0], ["Nb", "6a", 0, 0, 0.2185], ["O", "18b", 0.0404, 0.3441, 0.2811]], "relaxed_in": "revPBE+D3", "starting_structure": "a measured one from the Crystallography Open Database", "before_relaxation": {"space_group": "R3c", "cell": {"a": 5.151, "c": 13.865}, "sites": [["Li", "6a", 0, 0, 0], ["Nb", "6a", 0, 0, 0.2171], ["O", "18b", 0.0478, 0.3428, 0.2812]]}}, "measured": ["Measured at 300 K: a = 5.151 Å and c = 13.865 Å (Boysen and Altorfer, Acta Crystallographica B, 1994; COD 2101175). The relaxed volume is 1.1% smaller. In the measured cell, the relaxed fractional coordinates put every atom within 0.05 Å of its measured place."], "notes_on_the_results": {"notes": ["Relaxed LiNbO₃: space group R3c, 10 atoms in the primitive cell, 10.50 Å³ per atom, 4.67 g/cm³", "Neighbours: Li has 6 O (3 at 2.02 and 3 at 2.24 Å) [LiO₆ octahedron, uneven bonds, angles 75 to 108°]. Nb has 6 O (3 at 1.88 and 3 at 2.14 Å) [NbO₆ octahedron, uneven bonds, angles 80 to 100°]. O has 2 Nb at 1.88 and 2.14 Å and 2 Li at 2.02 and 2.24 Å. The shortest Li–Nb distance is 3.03 Å, Li–Li 3.75 Å and Nb–Nb 3.75 Å.", "Formation energy: −2.515 eV per atom, from bcc Li (space group Im-3m), bcc Nb (space group Im-3m) and O₂ molecules.", "Magnetism: no moments survive from a start with parallel spins.", "Band gap (revPBE+D3): 3.60 eV, indirect, from a point near k = (0, 0, 0.44) to a point near k = (0.25, 0.38, 1). The least direct gap is 3.71 eV, at Γ. Here k is in the reciprocal axes of the conventional cell."]}, "run_times": {"this_calculation": ["revPBE+D3 single point, 2 runs (10 atoms): 5 s (108 k-points, spin-polarised) and 7 s (432 k-points) on 4 vCPUs.", "revPBE+D3 relaxation (10 atoms, 108 k-points, 5 steps): 8 s on 4 vCPUs (AMD EPYC).", "revPBE+D3 single point with band energies, 2 runs (10 atoms, 108 k-points): 4 s (bands at 66 k-points) and 6 s (bands at 45 k-points) on 4 vCPUs (AMD EPYC).", "s-dftd3, D3 dispersion energies at several volumes (10 atoms): 2 s on 4 vCPUs (AMD EPYC).", "Together these used 2.1 vCPU-minutes."]}}